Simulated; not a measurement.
{"formula": "Fe2Pd3Pt", "space_group": "Cmcm", "property": "relaxed structure and formation energy", "method": {"name": "r²SCAN", "program": "dft", "known_error": "On magnetic metals in our tests, it missed measured formation enthalpies by 0.08 eV per atom and volumes by 2% on average. Its competing phases and elements may have used any of our builds. Put on one zero, their energies agreed within 0.13 meV per atom in nine of ten, but about one magnetic run in fifty ended in another state."}, "notes": ["A learned potential took the relaxation's first steps, and DFT finished it. No distortion of lower symmetry was looked for, except any that an order of spins or orbitals brings, so the crystal may be unstable against one.", "The values with spin–orbit coupling rest on a further run, with no atom moved and the spins started along c. All the others leave it out.", "The hull is built from a list of measured and predicted phases of these elements, in the same method. Most of those were relaxed by a learned potential and then loosely by DFT, which in a few left the potential's cell as it was.", "In our tests the cohesive energies of 22 transition metals missed by 0.4 eV per atom on average, and a compound carries its elements' errors in proportion.", "The states at the Fermi level are averaged over about 0.1 eV.", "A label such as Fe1 counts that element's sites, in the structure's order.", "The formation energy is relative to ferromagnetic bcc Fe, fcc Pd (ferromagnetic in r²SCAN, unlike the real metal; the moments lower that metal by about 10 meV per Pd atom) and fcc Pt.", "Our list of phases has no other structure of this formula, so none was compared.", "r²SCAN puts the magnetic metals Cr, Fe and Co too low in energy beside many of their compounds, so one that has been made can seem unstable, most of all where that element is among its competing phases. In our tests, the formation energies of CoSb, Co₂P, Zr₂Co, HfCo₂, FeGe, FeSi and Cr₃Si lay about 0.1 to 0.2 eV per atom above measured ones, but those of Pt's alloys with Cr or Fe (CrPt₃, FePt, FePt₃ and Fe₃Pt) lay about as far below.", "r²SCAN can give a metal moments that are too large, or that the real one lacks, and can choose the wrong order."], "caution": "Some of these results are doubtful; see the notes after them.", "structure": {"cell": {"a": 2.794, "b": 13.726, "c": 8.926}, "sites": [["Fe", "4a", 0, 0, 0], ["Fe", "4c", 0, 0.2062, 0.25], ["Pd", "4c", 0, 0.8657, 0.25], ["Pd", "8f", 0, 0.3362, 0.5088], ["Pt", "4c", 0, 0.5411, 0.25]], "relaxed_in": "r²SCAN", "before_relaxation": {"source": "a calculated one from the Alexandria database", "space_group": "Cmcm", "cell": {"a": 2.758, "b": 14.054, "c": 8.986}, "sites": [["Fe", "4a", 0, 0, 0], ["Fe", "4c", 0, 0.2138, 0.25], ["Pd", "4c", 0, 0.8757, 0.25], ["Pd", "8f", 0, 0.3351, 0.5064], ["Pt", "4c", 0, 0.5481, 0.25]]}}, "values": {"formation_energy_eV_per_atom": -0.203, "energy_above_hull_meV_per_atom": 16, "cohesive_energy_eV_per_atom": 4.75, "band_gap_eV": 0.0, "states_at_fermi_level_per_eV_per_atom": 0.49, "unenhanced_sommerfeld_coefficient_mJ_per_K2_per_mol_of_atoms": 1.15, "density_g_per_cm3": 12.14, "volume_Å3_per_atom": 14.27, "magnetic_order": "ferromagnetic", "kind_of_order_is_decided_in_this_method": true, "net_moment_μB_per_formula_unit": 7.81, "formation_energy_with_spin_orbit_eV_per_atom": -0.196, "band_gap_with_spin_orbit_eV": 0.0, "states_at_fermi_level_with_spin_orbit_per_eV_per_atom": 0.49, "dimensions_of_bonding": 3, "is_polar": false, "nearest_neighbours_Å": {"Fe–Pd": 2.6, "Fe–Pt": 2.66}, "neighbours": {"Fe1": "6 Pd (4 at 2.65 and 2 at 2.89 Å), 4 Pt at 2.69 Å and 2 Fe at 2.79 Å [cuboctahedron]", "Fe2": "8 Pd (2 at 2.60, 4 at 2.63 and 2 at 2.92 Å), 2 Pt at 2.66 Å and 2 Fe at 2.79 Å [anticuboctahedron]", "Pd1": "4 Fe (2 at 2.60 and 2 at 2.89 Å), 6 Pd (4 at 2.73 and 2 at 2.79 Å) and 2 Pt at 2.78 Å [anticuboctahedron]", "Pd2": "5 Fe (2 at 2.63, 2 at 2.65 and 1 at 2.92 Å), 6 Pd (2 at 2.73, 2 at 2.75 and 2 at 2.79 Å) and 1 Pt at 2.73 Å [cuboctahedron]", "Pt": "6 Fe (2 at 2.66 and 4 at 2.69 Å), 4 Pd (2 at 2.73 and 2 at 2.78 Å) and 2 Pt at 2.79 Å [anticuboctahedron]"}, "lowest_mixture_of_other_formulas": [{"formula": "Fe2Pd7", "space_group": "Fmmm", "share_of_atoms": 0.5, "formation_energy_eV_per_atom": -0.157, "structure_is_by_analogy": true}, {"formula": "FePt", "space_group": "P4/mmm", "share_of_atoms": 0.333, "formation_energy_eV_per_atom": -0.341, "structure_is_from": "the Materials Project"}, {"formula": "FePd2", "space_group": "I4/mmm", "share_of_atoms": 0.167, "formation_energy_eV_per_atom": -0.161, "structure_is_from": "Alexandria"}], "energy_above_that_mixture_meV_per_atom": 16, "lower_form_from_the_search_of_magnetic_orders": {"space_group": "Cmc2_1", "cell": {"a": 2.831, "b": 13.597, "c": 8.898}, "sites": [["Fe", "4a", 0, 0.029, 0], ["Fe", "4a", 0, 0.186, 0.2972], ["Pd", "4a", 0, 0.157, 0.7876], ["Pd", "4a", 0, 0.3095, 0.551], ["Pd", "4a", 0, 0.3703, 0.0249], ["Pt", "4a", 0, 0.474, 0.7529]]}}, "notes_on_the_results": {"notes": ["In a separate calculation of its elastic constants at 0 K, a strain lowered the structure's energy, so it came out mechanically unstable. These values are for it undistorted.", "The search of magnetic orders also led to another form, with space group Cmc2_1 and 14.27 Å³ per atom, which is 20 meV per atom lower, and which the energy above the hull doesn't count. That form is ferromagnetic, with moments of up to 3.43 μB within atomic spheres.", "Neighbours in that form: Fe1 has 5 Pd (1 at 2.57, 2 at 2.59 and 2 at 2.65 Å), 4 Pt (2 at 2.66 and 2 at 2.72 Å) and 2 Fe at 2.83 Å. Fe2 has 7 Pd at 2.56 to 2.81 Å, 2 Pt at 2.63 Å and 2 Fe at 2.83 Å. Pd1 has 3 Fe (2 at 2.56 and 1 at 2.57 Å), 7 Pd at 2.76 to 2.95 Å and 2 Pt at 2.88 Å [cuboctahedron]. Pd2 has 5 Fe (2 at 2.61, 2 at 2.65 and 1 at 2.81 Å), 7 Pd (2 at 2.78, 4 at 2.83 and 1 at 2.95 Å) and 1 Pt at 2.87 Å. Pd3 has 4 Fe at 2.59 Å, 6 Pd (2 at 2.76 and 4 at 2.83 Å) and 2 Pt at 2.80 and 2.93 Å [anticuboctahedron]. Pt has 6 Fe (2 at 2.63, 2 at 2.66 and 2 at 2.72 Å), 5 Pd at 2.80 to 2.93 Å and 2 Pt at 2.83 Å.", "The other values and the later notes are of the crystal, and not of that form."]}, "run_times": {"relaxation_and_ground_state": ["The learned potential PET-OMat, first guess at the structure, which DFT may not use (12 atoms): 9 s on 4 vCPUs (AMD EPYC).", "r²SCAN single point, 6 runs (12 atoms): from 14 s (240 k-points, light settings) to 30 s (240 k-points, spin-polarised, light settings) on 4 vCPUs (AMD EPYC), summing to 2.3 min.", "r²SCAN single point, 15 runs (spin-polarised): from 9 s (12 atoms, 240 k-points, light settings) to 91 s (24 atoms, 160 k-points, light settings) on 16 vCPUs, summing to 8.1 min.", "r²SCAN relaxation, 6 runs (spin-polarised): from 32 s (12 atoms, 240 k-points, 8 steps) to 99 s (12 atoms, 240 k-points, 12 steps) on 16 vCPUs (AMD EPYC), summing to 5.6 min.", "r²SCAN single point with band energies (12 atoms, 540 k-points, bands at 244 k-points, spin-polarised): 43 s on 16 vCPUs (AMD EPYC).", "r²SCAN single point with density of states (12 atoms, 144 k-points, 1,152-point k-mesh for the density of states, spin-polarised): 26 s on 16 vCPUs (AMD EPYC).", "r²SCAN+SOC single point with density of states (12 atoms, 144 k-points, 1,152-point k-mesh for the density of states): 68 s on 16 vCPUs (AMD EPYC).", "Together these used 4.4 vCPU-hours."]}}